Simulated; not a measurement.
{"formula": "GaSe", "space_group": "R3m", "property": "core-level binding energy in X-ray photoemission", "of": {"line": "Ga 2p3/2"}, "method": {"name": "HSE06 without the valence electrons' spin–orbit coupling, with a core electron taken out of one atom in a supercell of 48 atoms, and the valence electrons relaxed (ΔSCF)", "program": "dft", "known_error": "In our tests without moments, this calculation in HSE06 put 15 measured lines of elements past Ti too low by 0.4 to 2.8 eV, so only differences between one element's crystals should be set against measurements."}, "notes": ["The hole leaves the supercell charged. The DFT code adds 0.29 eV for its periodic images, with the electrons' permittivity of 5.7 to 7.4 that it gives in r²SCAN.", "Counted from the valence band's top, an energy tells as much of that top as of the atom's charge, and a spectrum that is counted from the Fermi level would lie higher.", "The sites of Ga are numbered as the structure lists them, and a value without a site is the mean over its atoms.", "The energies are the calculation's own, with no measured line to set their scale. In the supercell, the DFT code's search for a lower state of the electrons was off. Satellites, vibrations and surfaces are left out.", "The remaining notes are on the crystal's structure and ground state.", "The gap in r²SCAN+rVV10 is typically 20 to 30% too narrow, by our tests."], "structure": {"cell": {"a": 3.755, "c": 24.09}, "sites": [["Ga", "3a", 0, 0, 0], ["Ga", "3a", 0, 0, 0.1009], ["Se", "3a", 0, 0, 0.2853], ["Se", "3a", 0, 0, 0.4823]], "relaxed_in": "r²SCAN+rVV10", "starting_structure": "a calculated one from the Materials Project"}, "values": {"binding_energy_from_the_valence_band_top_eV": 1114.21, "binding_energy_from_the_valence_band_top_by_site_eV": {"Ga1": 1114.21, "Ga2": 1114.21}, "counted_from": "the valence band's top"}, "ground_state": {"method": "r²SCAN+rVV10", "program": "dft", "energy_above_hull_meV_per_atom": 0, "magnetic_order": "none"}, "notes_on_the_results": {"notes": ["The same calculation in plain r²SCAN gives a mean of 1119.85 eV. Part of that difference is the core's own, and alike in all of the element's crystals.", "The energies include +0.16 eV, by which a finer search of the k-points moves their zero in the ground state's own functional."]}, "run_times": {"this_property": ["HSE06 single point (4 atoms, 96 k-points): 14 s on 16 vCPUs (AMD EPYC).", "r²SCAN DFPT permittivity and Born charges with their ground state (4 atoms, 242 k-points, 800-point k-mesh for the density and further k-points of its own for the field's response): 60 s on 4 vCPUs (AMD EPYC).", "pydefect, image-charge correction: 2 s on 4 vCPUs (AMD EPYC).", "HSE06 ΔSCF core-level binding energy from a ground state and a spin-polarised core-hole run, 2 runs (48 atoms, 8 k-points): 45 to 53 min each on 32 vCPUs (Intel Xeon).", "r²SCAN+rVV10 single point (4 atoms, 96 k-points): 5 s on 4 vCPUs (AMD EPYC).", "r²SCAN single point (4 atoms, 96 k-points): 7 s on 4 vCPUs (AMD EPYC).", "r²SCAN ΔSCF core-level binding energy from a ground state and a spin-polarised core-hole run, 2 runs (48 atoms, 8 k-points): 1.9 to 2.2 min each on 16 vCPUs (AMD EPYC).", "Together these used 54 vCPU-hours."]}}